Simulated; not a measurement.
{"step": "Al(N(CH3)2)Br2* → AlBr2* + N(CH3)2*", "face": "Al₃Sc(111)", "about": "Part of a network of reactions for the thermal atomic layer deposition of Al3Sc on itself. The slab was cut from the crystal at rev-vdW-DF2's lattice (a = 4.094 Å), and is 7.3 Å thick, with its lowest 50% of atoms held and Al and Sc outermost. In rev-vdW-DF2 it had the lowest surface energy of 9 endings of 5 low-index faces that aren't polar, each in its smallest cell, at chemical potentials midway between those of the film's equilibria with its two neighbouring solids. In rev-vdW-DF2's tests of this slab with Cl, CO and an adatom, a finer k-mesh than the energies' moved an energy of adsorption by up to 0.03 eV (2.3%), a wider cell (where the site was the same) by 0.04 eV (2.8%), and more held layers by 0.11 eV (7.6%), where the percentages are of those energies' mean size.", "method": "Plane-wave PAW DFT in our DFT code. rev-vdW-DF2 made the structures and vibrations, from starts that learned potentials proposed, and r²SCAN+rVV10, optB88-vdW and RPBE are single points on those structures. optB88-vdW is close kin to rev-vdW-DF2, so their agreement shows little, and RPBE has no dispersion, so it binds large fragments too weakly. A star marks what is adsorbed. Each fragment is alone in its cell on a clean face, where a film that grows is crowded and rough. Energies are electronic, with no zero-point energy unless they say so. The slab is Al48Sc16, with its lowest 32 atoms held, in a cell of 1.16 nm² by 25 Å, with a dipole correction. Its k-mesh is 2×2 shifted for structures and 3×3 shifted for energies, which are extrapolated from a Gaussian smearing of 0.2 eV. Each energy had a search for lower electronic states. rev-vdW-DF2's also tested for a magnet, and the other methods have spin only where it found one. Wavenumbers are with the slab held still, so by the reduced mass the stretch of a bond to one of its atoms is too low, by up to about half where that atom is much the lighter. Reactants and products are each at their lowest found, and apart, from runs that aren't among those timed here. Free molecules and solids were relaxed in rev-vdW-DF2 too, in cells and meshes of their own, and each method has one cutoff for them and the slab. Atoms count as bonded within 1.22 times the sum of their covalent radii plus 0.1 Å, and hollows of different stacking aren't told apart.", "search": "The learned potential PET-MAD began 18 scans and 40 guesses with the bonds half made, and refined the lowest, which it also tried at 24 other places. Another learned potential climbed from 32 copies of the lowest tops. DFT tried 4 of the lowest paths, and a lower one may exist. Moves between sites and conformers are taken to be faster than the step. One calculator jumped between all these structures, which is the likely cause of any warning on its trajectory's energy.", "known_errors": ["Against 15 barriers of small molecules on Ru, Rh, Ir and NiAl, derived from measurements (three are those of functionals that match molecular beams, one of them RPBE), the mean absolute error was 0.41 eV (46% of the mean size) in rev-vdW-DF2, 0.50 (55%) in r²SCAN+rVV10, 0.35 (39%) in optB88-vdW and 0.16 (18%) in RPBE. On average rev-vdW-DF2 put the 7 from the gas 0.56 eV (77%) too low, the 5 splittings on the surface 0.29 eV (31%) too low and the 3 recombinations 0.28 eV (22%) too high. In rev-vdW-DF2, 29 differences between them of over 0.2 eV (0.87 on average) were 58% off, and 86% had the right sign. So rev-vdW-DF2 missed our pass mark (0.2 eV and 25%, with differences under 50% off and 85% right in sign). RPBE met it. Trends between faces are barely tested. No measured case had a halogen, a precursor or a large ligand, or was on Mo or a silicide.", "In all 26 whole reactions that were checked against tabulated enthalpies (of metal halides, carbonyls and RuO₄), all four methods put the way from the gaseous precursor to the film too far uphill, by a mean 1.6 to 1.9 eV a molecule (47% to 57% of the mean size). Their spread doesn't show this error, and how it's shared among the steps is unknown.", "A random 162 steps were searched again on PET-MAD alone, about three times as hard and from another seed. In rev-vdW-DF2 its top was over 0.1 eV lower (about 14% of a typical barrier) in 24, and that much higher in 11. Only 10 of the lower ones were converged saddles that lead to the products, and those were at most 0.5 eV lower.", "As a test of the program alone, VASP made r²SCAN+rVV10 single points on the same structures for 1099 steps of smaller fragments without spin. Its barriers differed from our DFT code's by a mean 0.004 eV (0.6% of their mean size), and by at most 0.03."], "outcome": "The top is a saddle that was converged on DFT's forces, with a negative curvature along its mode. DFT relaxations from its two sides gave the structures before and after it. Those could stop at 0.05 eV/Å, so either may be a shelf and no true minimum.", "top_above_the_reactants_eV": {"rev-vdW-DF2": 0.78, "r²SCAN+rVV10": 0.82, "optB88-vdW": 0.84, "RPBE": 0.88, "range": "0.10 eV, 12% of their mean size (0.06 eV without RPBE)"}, "top_above_the_free_molecule_eV": {"rev-vdW-DF2": -1.29, "r²SCAN+rVV10": -1.33, "optB88-vdW": -1.31, "RPBE": 0.08, "range": "1.41 eV, 141% of their mean size (0.04 eV without RPBE)", "signs": "differ, but only by RPBE's"}, "reaction_energy_eV": {"rev-vdW-DF2": 0.33, "r²SCAN+rVV10": 0.34, "optB88-vdW": 0.36, "RPBE": 0.21, "range": "0.15 eV, 48% of their mean size (0.03 eV without RPBE)", "signs": "agree"}, "rates": {"about": "By transition-state theory, at kT/h over the highest in free energy of the top and the two sides, with no tunnelling, diffusion or count of equivalent paths. Where two fragments meet, a constant is per site, and is to be multiplied by both coverages. The adsorbate's atoms vibrate harmonically on a rigid slab, with imaginary modes and those under 50 cm⁻¹ raised to that, which understates the entropy of what is loosely bound.", "°C": [200, 300, 400], "forward": {"rev-vdW-DF2_zero_point_change_to_the_top_eV": -0.08, "rev-vdW-DF2_prefactor_over_the_top_at_300_°C_per_s": "2.6e+13", "log10_rate_constant_per_s": {"rev-vdW-DF2": [5.8, 7.2, 8.2], "r²SCAN+rVV10": [5.4, 6.9, 7.9], "optB88-vdW": [5.2, 6.7, 7.8], "RPBE": [4.8, 6.3, 7.4], "range": [1.0, 0.9, 0.8], "range_without_RPBE": [0.6, 0.5, 0.4]}}, "backward": {"rev-vdW-DF2_zero_point_change_to_the_top_eV": -0.03, "rev-vdW-DF2_prefactor_over_the_top_at_300_°C_per_s": "4.4e+12", "log10_rate_constant_per_s": {"rev-vdW-DF2": [8.1, 8.9, 9.5], "r²SCAN+rVV10": [7.8, 8.7, 9.3], "optB88-vdW": [7.9, 8.7, 9.3], "RPBE": [5.8, 7.0, 7.8], "range": [2.3, 1.9, 1.7], "range_without_RPBE": [0.3, 0.2, 0.2]}}, "from_the_gas": {"about": "Of an ideal gas that is trapped at every collision, and then either leaves or takes this step, on 15 sites a nm².", "collisions_per_site_and_s_at_10_Pa": [5300.0, 4800.0, 4500.0], "log10_chance_per_collision": {"rev-vdW-DF2": [0.0, 0.0, 0.0], "r²SCAN+rVV10": [0.0, 0.0, 0.0], "optB88-vdW": [0.0, 0.0, 0.0], "RPBE": [-5.9, -5.6, -5.4], "range": [5.9, 5.6, 5.4], "range_without_RPBE": [0.0, 0.0, 0.0]}}}, "in_rev-vdW-DF2": {"apart": {"Al(N(CH3)2)Br2*": "Al to 2 Al and 1 Sc; Br to 1 Sc; N to 1 Al", "AlBr2*": "Al to 2 Al and 1 Sc; Br to 1 Sc", "N(CH3)2*": "N to 1 Al and 1 Sc"}, "along_the_path": {"before": {"eV_against_the_top_on_the_structures_mesh": -0.81, "parting_Al1–N8_Å": 1.94, "bonded": "Al to 2 Al and 1 Sc; Br to 1 Sc; N to 1 Al"}, "top": {"eV_against_the_top_on_the_structures_mesh": 0.0, "parting_Al1–N8_Å": 2.98, "bonded": "Al to 2 Al and 1 Sc; Br to 1 Sc; N to 1 Al and 1 Sc; C to 1 Sc"}, "after": {"eV_against_the_top_on_the_structures_mesh": -0.45, "parting_Al1–N8_Å": 4.87, "bonded": "Al to 2 Al and 1 Sc; Br to 1 Sc; N to 1 Al and 1 Sc; C to 1 Sc"}}, "at_the_top": {"bonds_to_the_slab_Å": {"Al1–Al(s)": [2.59, 2.79], "Al1–Sc(s)": [2.94], "Br2–Sc(s)": [2.95], "N8–Al(s)": [1.99], "N8–Sc(s)": [2.52], "C9–Sc(s)": [2.54]}, "own_bonds_Å": {"Al1–Br2": 2.38, "Al1–Br3": 2.29, "C4–N8": 1.48, "N8–C9": 1.45}, "bader_charge_e": -1.43, "bader_charges_e": {"Al1": 0.94, "Br2": -0.78, "Br3": -0.76, "C4": 0.29, "N8": -1.38, "C9": 0.23}, "work_function_eV": {"clean": 4.43, "with_it": 4.4}, "d_band_centre_of_the_bonded_atoms_when_clean_eV": 1.95, "largest_move_of_a_slab_atom_Å": 0.26, "wavenumbers_cm-1": "102i 32 36 43 64 83 88 106 121 134 180 221 231 262 288 322 417 469 887 1018 1057 1095 1103 1188 1365 1390 1402 1414 1430 1445 2709 2807 2871 2928 2945 2975", "structure_Å": "Al1 0.00 0.00 2.11; Br2 0.61 -2.17 2.86; Br3 -0.41 1.36 3.91; C4 3.46 0.47 2.62; H5 3.50 -0.55 2.21; H6 3.02 0.41 3.63; H7 4.50 0.84 2.72; N8 2.63 1.35 1.77; C9 2.58 2.65 2.40; H10 3.58 3.16 2.43; H11 1.85 3.32 1.89; H12 2.24 2.60 3.45; Sc(s) 0.39 -1.92 -0.07; Al(s) 1.84 0.60 0.10; Al(s) -1.12 0.62 -0.14; Sc(s) 3.27 3.03 -0.01"}}, "notes": ["No barrier was sought between the gas and its adsorbed state."], "run_times": ["a search for a fragment's poses with the learned potential PET-MAD (76 atoms): 542 s on 16 vCPUs (AMD EPYC).", "a search for a step's saddles with the learned potential PET-MAD (76 atoms): 422 s on 16 vCPUs (AMD EPYC).", "rev-vdW-DF2 search for a saddle and its ends in our DFT code, with the learned potential PET-MAD choosing the steps, 2 runs (76 atoms): 613 to 924 s each on 16 vCPUs (AMD EPYC, Intel Xeon).", "rev-vdW-DF2 relaxation of a slab in our DFT code (64 atoms): 17 s on 16 vCPUs (AMD EPYC).", "rev-vdW-DF2 single point on a slab in our DFT code, with a search for lower electronic states, 3 runs (64 to 76 atoms): 14 to 176 s each on 16 vCPUs (AMD EPYC).", "r²SCAN+rVV10 single point on a slab in our DFT code, with a search for lower electronic states, 2 runs (64 to 76 atoms): 59 to 87 s each on 16 vCPUs (AMD EPYC).", "optB88-vdW single point on a slab in our DFT code, with a search for lower electronic states, 2 runs (64 to 76 atoms): 23 to 81 s each on 16 vCPUs (AMD EPYC, Intel Xeon).", "RPBE single point on a slab in our DFT code, with a search for lower electronic states, 2 runs (64 to 76 atoms): 12 to 36 s each on 16 vCPUs (AMD EPYC, Intel Xeon).", "searches for saddles and their ends with a learned potential, and not DFT (76 atoms): 33 s on one shared H100.", "rev-vdW-DF2 force constants of an adsorbate by finite differences in our DFT code, 2 runs (76 atoms): 291 to 389 s each on 16 vCPUs (AMD EPYC)."]}